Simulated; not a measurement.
{"formula": "SbO2", "space_group": "Pnna", "property": "spin–orbit splittings at the band edges", "method": {"name": "r²SCAN with spin–orbit coupling", "program": "dft", "known_error": "In our tests on 11 semiconductors with no atom heavier than tellurium, r²SCAN's split-off energies were typically 5% under the measured ones (in Carrier and Wei, arXiv:cond-mat/0403409), while its gaps are usually too narrow, and its spin splittings have had only one test against measurement (Sakano et al., arXiv:1205.3005)."}, "notes": ["The bands, and so the gap, were made self-consistent with spin–orbit coupling, with no atom moved.", "The crystal has an inversion, which with time reversal keeps every level twofold, so no band's spins are split.", "Coordinates of k are in the reciprocal axes of the conventional cell.", "The remaining notes are on the crystal's structure and ground state.", "The gap in r²SCAN is typically 20 to 30% too narrow, by our tests."], "caution": "The crystal's structure or ground state is in some doubt; see the notes after the results.", "values": {"r²SCAN_gap_without_the_coupling_eV": 2.63, "r²SCAN_gap_with_the_coupling_eV": 2.63, "valence_top_at": "zone-boundary point k = (0, 0.5, 0)", "conduction_bottom_at": "near k = (0, 0.33, 0)", "valence_spin_splitting_meV": 0, "valence_spin_splitting_coefficient_α_eV_Å": 0, "conduction_spin_splitting_meV": 0, "conduction_spin_splitting_coefficient_α_eV_Å": 0}, "measured": ["Measured on SbO2 (Pna21): band gap 3.26 eV (powder, UV-vis absorption at room temperature).", "Measured on Sb2O4 (phase not stated): optical gap 2.95 eV (UV spectroscopy)."], "structure": {"cell": {"a": 5.505, "b": 11.863, "c": 4.84}, "sites": [["Sb", "4c", 0.25, 0, 0.2117], ["Sb", "4d", 0.6162, 0.25, 0.25], ["O", "8e", 0.0803, 0.0952, 0.9197], ["O", "8e", 0.139, 0.6906, 0.0029]], "relaxed_in": "r²SCAN", "starting_structure": "a calculated one from the Materials Project"}, "ground_state": {"method": "r²SCAN", "program": "dft", "energy_above_hull_meV_per_atom": 5, "magnetic_order": "none"}, "notes_on_the_results": {"notes": ["Without the coupling, neither edge is a threefold level that lies clear of the other bands, so no split-off energy is given.", "The remaining notes are on the crystal's structure and ground state.", "The crystal lies 5 meV per atom above another structure of this formula, a measured one (COD 9005378) in space group C2/c."]}, "run_times": {"this_property": ["r²SCAN+SOC single point with band energies (24 atoms, 32 k-points, with a search for the band edges over many further k-points): 30 s on 16 vCPUs (AMD EPYC)."]}}